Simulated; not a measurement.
{"formula": "Sc3FeAg", "space_group": "P2_1/m", "property": "magnetocrystalline anisotropy and orbital moments", "method": {"name": "r²SCAN with spin–orbit coupling, in the projected form, by second variation, summed by tetrahedra", "program": "dft", "known_error": "On 20 ferromagnetic metals in our tests, given their measured structures and orders, it had the measured easy direction for 16 and the anisotropy constant within a factor of two for 10, but another order can reverse its sign. r²SCAN has no unique form for spins that can tilt. On 60 random magnets with small cells, in the DFT code but with smearing, older PAW data and coarser k-meshes, the spin–orbit part in its multicollinear form, which we trust less, differed from the projected form's by a median of 21%, and had the other sign for 6. In the projected form, second variation came within 10% of self-consistent runs for 56 of the 58 of those that had both."}, "notes": ["The anisotropy is for 0 K, and includes the dipolar energy. We haven't tested the orbital moments against measurements.", "An element's sites are numbered as they come in the structure.", "The remaining notes are on the crystal's structure and ground state.", "r²SCAN puts the magnetic metals Cr, Fe and Co too low in energy beside many of their compounds, so one that has been made can seem unstable, most of all where that element is among its competing phases.", "r²SCAN can give a metal moments that are too large, or that the real one lacks, and can choose the wrong order."], "caution": "Some of these results are doubtful; see the notes after them.", "structure": {"cell": {"a": 7.938, "b": 3.377, "c": 8.059, "beta": 109.1}, "sites": [["Sc", "2e", 0.0849, 0.25, 0.3344], ["Sc", "2e", 0.2854, 0.25, 0.9405], ["Sc", "2e", 0.5736, 0.25, 0.6859], ["Fe", "2e", 0.9057, 0.25, 0.9281], ["Ag", "2e", 0.7212, 0.25, 0.3571]], "relaxed_in": "r²SCAN", "starting_structure": "a calculated one from the Alexandria database"}, "values": {"anisotropy_constant_MJ_per_m3": 0.1, "anisotropy_energy_meV_per_magnetic_atom": 0.066, "easy_axis": "b", "hard_axis": "[203]", "direction_is_clear_of_the_k_point_error": true, "orbital_moments_μB": {"spins along b": {"Sc1": 0.004, "Sc3": 0.0, "Fe": 0.042, "Ag": 0.004}, "spins along [1 0 −0.42]": {"Sc1": 0.001, "Sc3": -0.003, "Fe": 0.044, "Ag": 0.002}}}, "ground_state": {"method": "r²SCAN", "program": "dft", "energy_above_hull_meV_per_atom": 84, "magnetic_order": "ferrimagnetic"}, "notes_on_the_results": {"notes": ["Spin–orbit coupling is added to the collinear state by second variation. In r²SCAN the spin moments within atomic spheres are Sc1 −0.30, Sc2 −0.28, Sc3 −0.31, Fe 2.25, Ag −0.03 μB. The magnetic atoms are taken to be those of Fe.", "The easiest direction is b. Spins along [1 0 −0.42] cost 0.066 meV per magnetic atom more, and along [203], the hardest, 0.106. The barrier between the first two is K = 0.104 MJ/m³, to within about 0.011 from the k-points and how they are summed.", "In meV per magnetic atom, the energy along [1 0 −0.42] less that along b is made of −0.005 from spin–orbit coupling in second variation with smearing, +0.014 from removing the smearing and +0.057 from the dipolar fields between the atoms (without a sample's shape). Half the change in each element's spin–orbit energy is Sc −0.010, Fe −0.017, Ag +0.025. That splits what two elements cause together equally between them, and would add up to the first part if second order were exact. The shares leave out what removing the smearing adds, so they are at best a rough guide to which element causes the anisotropy.", "Orbital moments are means over a site's atoms, projected on orthogonalised (Löwdin) atomic orbitals, in second variation, and positive where parallel to the atom's spin.", "The elements' parts nearly cancel, so second variation may be far off a self-consistent result.", "The dipolar part is summed over the spin density of the run without spin–orbit coupling. It leaves out each atom's field on itself, taking an atom to be all the points that lie nearest to it. With touching spheres as the atoms, it would be +0.064 meV per magnetic atom, in place of +0.057.", "In its projected form, r²SCAN sees the spin density only along the direction that is being tested, so a tilt of the spins away from that direction has no exchange field.", "The finest k-mesh has 1,848 points. The directions' energies are summed on it by tetrahedra, which have no smearing but converge more slowly with the k-mesh. The density, the spin and orbital moments and the elements' shares have a Gaussian smearing of 0.1 eV. The PAW data and the cutoff, of 561 eV, are the defaults of the DFT code."]}, "run_times": {"this_property": ["r²SCAN single point (10 atoms, 231 k-points, spin-polarised): 55 s on 8 vCPUs (Intel Xeon).", "NumPy and SciPy, dipolar sum over the spin density: 8 s on 8 vCPUs (Intel Xeon).", "r²SCAN single point with force-theorem magnetic anisotropy, continued from the converged state (10 atoms, 231 k-points, 1,848-point k-mesh for the non-self-consistent bands, spin-polarised): 8.0 min on 8 vCPUs (Intel Xeon).", "Together these used 72 vCPU-minutes."]}}